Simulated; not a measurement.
{"formula": "Sc6Mn2Sb", "space_group": "Immm", "property": "relaxed structure and formation energy", "method": {"name": "r²SCAN", "program": "dft", "known_error": "On magnetic metals in our tests, it missed measured formation enthalpies by 0.08 eV per atom and volumes by 2% on average. Its competing phases and elements may have used any of our builds. Put on one zero, their energies agreed within 0.13 meV per atom in nine of ten, but about one magnetic run in fifty ended in another state."}, "notes": ["A learned potential took the relaxation's first steps, and DFT finished it. No distortion of lower symmetry was looked for, except any that an order of spins or orbitals brings, so the crystal may be unstable against one.", "The values with spin–orbit coupling rest on a further run, with no atom moved and the spins started along c. All the others leave it out.", "The hull is built from a list of measured and predicted phases of these elements, in the same method. Most of those were relaxed by a learned potential and then loosely by DFT, which in a few left the potential's cell as it was.", "In our tests the cohesive energies of 22 transition metals missed by 0.4 eV per atom on average, and a compound carries its elements' errors in proportion.", "The states at the Fermi level are averaged over about 0.1 eV.", "A label such as Sc1 counts that element's sites, in the structure's order.", "Our list of phases has no other structure of this formula, so none was compared.", "r²SCAN can give a metal moments that are too large, or that the real one lacks, and can choose the wrong order."], "caution": "Some of these results are doubtful; see the notes after them.", "structure": {"cell": {"a": 8.931, "b": 9.295, "c": 9.427}, "sites": [["Sc", "8l", 0, 0.2136, 0.188], ["Sc", "8m", 0.2809, 0, 0.2426], ["Sc", "8n", 0.3109, 0.2774, 0], ["Mn", "4e", 0.1304, 0, 0], ["Mn", "4i", 0, 0, 0.3799], ["Sb", "2b", 0, 0.5, 0.5], ["Sb", "2d", 0.5, 0, 0.5]], "relaxed_in": "r²SCAN", "before_relaxation": {"source": "a calculated one from the Alexandria database", "space_group": "Immm", "cell": {"a": 8.911, "b": 9.049, "c": 9.313}, "sites": [["Sc", "8l", 0, 0.2051, 0.1878], ["Sc", "8m", 0.2776, 0, 0.2364], ["Sc", "8n", 0.3114, 0.284, 0], ["Mn", "4e", 0.1199, 0, 0], ["Mn", "4i", 0, 0, 0.3876], ["Sb", "2b", 0, 0.5, 0.5], ["Sb", "2d", 0.5, 0, 0.5]]}}, "values": {"formation_energy_eV_per_atom": -0.265, "energy_above_hull_meV_per_atom": 92, "cohesive_energy_eV_per_atom": 3.95, "band_gap_eV": 0.0, "states_at_fermi_level_per_eV_per_atom": 0.61, "unenhanced_sommerfeld_coefficient_mJ_per_K2_per_mol_of_atoms": 1.44, "density_g_per_cm3": 4.26, "volume_Å3_per_atom": 21.74, "magnetic_order": "antiferromagnetic", "kind_of_order_is_decided_in_this_method": true, "net_moment_μB_per_formula_unit": 0.0, "formation_energy_with_spin_orbit_eV_per_atom": -0.264, "band_gap_with_spin_orbit_eV": 0.0, "states_at_fermi_level_with_spin_orbit_per_eV_per_atom": 0.61, "dimensions_of_bonding": 3, "is_polar": false, "nearest_neighbours_Å": {"Mn–Mn": 2.26, "Sc–Mn": 2.65, "Sc–Sb": 3.01}, "neighbours": {"Sc1": "3 Mn (1 at 2.69 and 2 at 2.90 Å), 1 Sb at 3.20 Å and 9 Sc at 3.24 to 3.54 Å", "Sc2": "2 Mn at 2.65 and 2.82 Å, 2 Sb at 3.01 and 3.12 Å and 8 Sc at 3.24 to 3.46 Å", "Sc3": "3 Mn (2 at 2.90 and 1 at 3.04 Å), 2 Sb at 3.08 and 3.46 Å and 9 Sc at 3.29 to 3.46 Å", "Mn1": "1 Mn at 2.33 Å, 8 Sc (2 at 2.65, 4 at 2.90 and 2 at 3.04 Å) and 1 Sb at 3.30 Å", "Mn2": "1 Mn at 2.26 Å and 8 Sc (2 at 2.69, 2 at 2.82 and 4 at 2.90 Å)", "Sb1": "8 Sc (4 at 3.01 and 4 at 3.08 Å) and 2 Mn at 3.30 Å", "Sb2": "12 Sc (4 at 3.12, 4 at 3.20 and 4 at 3.46 Å) [distorted icosahedron]"}, "lowest_mixture_of_other_formulas": [{"formula": "Sc6MnSb2", "space_group": "P-62m", "share_of_atoms": 0.5, "formation_energy_eV_per_atom": -0.645, "structure_is_by_analogy": true}, {"formula": "ScMn2", "space_group": "Fd-3m", "share_of_atoms": 0.25, "formation_energy_eV_per_atom": -0.138, "structure_is_by_analogy": true}, {"formula": "Sc", "share_of_atoms": 0.25}], "energy_above_that_mixture_meV_per_atom": 92}, "notes_on_the_results": {"notes": ["The formation energy is relative to hcp Sc (ferromagnetic in r²SCAN, unlike the real metal; the moments lower that metal by about 40 meV per Sc atom), antiferromagnetic δ-Mn (lower in r²SCAN than its usual form) and rhombohedral Sb.", "In its magnetic order, a distortion shifts atoms by up to 0.04 Å, which is averaged out in the structure that is given."]}, "run_times": {"relaxation_and_ground_state": ["The learned potential PET-OMat, first guess at the structure, which DFT may not use (18 atoms): 8 s on 4 vCPUs (AMD EPYC).", "r²SCAN single point (18 atoms, 3×3×3 k-mesh, spin-polarised): 31 s on 4 vCPUs (Intel Xeon).", "r²SCAN single point, 31 runs (spin-polarised): from 22 s (18 atoms, 128 k-points, light settings) to 8.3 min (36 atoms, 96 k-points, light settings) on 16 vCPUs, summing to 54 min.", "r²SCAN relaxation, 6 runs (spin-polarised): from 1.8 min (18 atoms, 96 k-points, 9 steps) to 10 min (36 atoms, 63 k-points, 10 steps) on 16 vCPUs (Intel Xeon), summing to 24 min.", "r²SCAN single point, 4 runs (18 atoms, spin-polarised, light settings): from 33 s (108 k-points) to 50 s (192 k-points) on 16 vCPUs, summing to 2.8 min.", "r²SCAN single point with band energies (18 atoms, 256 k-points, bands at 171 k-points, spin-polarised): 3.7 min on 16 vCPUs (Intel Xeon).", "r²SCAN single point with density of states (18 atoms, 60 k-points, 480-point k-mesh for the density of states, spin-polarised): 3.4 min on 16 vCPUs (Intel Xeon).", "r²SCAN+SOC single point with density of states (18 atoms, 60 k-points, 480-point k-mesh for the density of states): 50 min on 16 vCPUs (Intel Xeon).", "Together these used 37 vCPU-hours."]}}